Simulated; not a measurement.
{"material": "ZrMo₂ on H-terminated diamond(111)", "family": "contacts to diamond", "design": {"semiconductor": "diamond", "face": "(111)", "contact": "ZrMo2", "termination": "H"}, "name": "ZrMo₂ on H-terminated diamond(111)", "semiconductor": "diamond", "semiconductor_face": "(111)", "contact": "ZrMo2", "contact_structure": "relaxed from COD 1522745", "contact_space_group": "Fd-3m", "spin": "none, so any magnetic order is left out", "terminating_element": "H", "segregated_element": null, "method": "Periodic cells of alternating semiconductor and contact, each with two interfaces and its own orientation of the contact, which takes the strain. The learned potential PET-MAD chose each cell's endings and arrangement. Our DFT code then relaxed all but the semiconductor's middle in r²SCAN (PAW, 480 eV). A barrier joins r²SCAN's Fermi level to the bulk's HSE06 band edges through the electrostatic potential in that middle, with spin–orbit coupling in the valence edge. It and the interface energy are means of the cell's two interfaces. The interface energy is against the bulk semiconductor and the strained contact, whose strain energy is the learned potential's, at the chemical potentials given, which are in the middle of any range that is left free, and against the pure element for any added atoms. That with no reservoir has each cell at the potentials that favour it least, of those that the two crystals allow. A relaxation has settled once its forces are under 0.12 eV/Å and the next step promises under 0.03 eV, or once they are under 0.35 eV/Å and two steps have gained under 0.03 eV.", "check_against_measurements": {"summary": "This method failed its comparison with measurements on such contacts. Against published hole barriers of 38 contacts on bare or terminated diamond, it was 0.62 eV off (root mean square), and 0.31 eV too high on average. The difference between two contacts or terminations was 0.66 eV off, which ties with the 0.67 eV of predicting none. Compounds and interface energies are unchecked. That comparison came before terminated faces were made to keep their order, and a rerun of most of those cases was no better. The calculated gap is 5.30 eV, against a measured 5.47 (as quoted by Baumann and Nemanich, Journal of Applied Physics 83, 2072, 1998). So these values are this method's, and aren't known to be a real contact's.", "properties": {}}, "notes": ["every interface is clean and at 0 K; the search lets the outer 3 to 4 Å of each crystal mix, which for a reactive metal can take up most or all of the contact, as that may be only 11 Å thick", "the search is short and can miss the lowest arrangement, and the barriers have no image lowering or band bending", "the k-mesh is shifted to leave out the zone's centre, so states at a band's very edge aren't sampled; a negative barrier means that the Fermi level lies in the band, and its size is rough", "VASP supplied the band edges' small steps from the k-mesh to the true extrema, and the spin–orbit shift", "each face has one terminating atom for each of its outer atoms, and the search favoured arrangements that keep that layer on it under the contact"], "electron_barrier_eV": 3.82, "hole_barrier_eV": 1.48, "hse06_band_gap_eV": 5.3, "interface_energy_J_per_m2": 1.39, "interface_energy_with_no_reservoir_J_per_m2": 1.45, "values_are": "means over the cells", "cells_without_a_result": 0, "barrier_standard_error_eV": 0.07, "barrier_standard_error_is": "from these cells' scatter", "chemical_potentials_against_the_elements_eV": {"C": 0.0, "Zr": -0.2, "Mo": -0.1}, "cells": [{"contact_face": "(311)", "contact_strains_percent": [-2.1, -6.2], "area_angstrom2": 43.9, "formula": "C160H16Mo19Zr10", "electron_barrier_eV": 3.93, "hole_barrier_eV": 1.37, "interface_energy_J_per_m2": 1.64, "k_mesh": [6, 4, 1], "largest_force_eV_per_angstrom": 0.21, "relaxation_settled": true, "thickest_mixed_layer_angstrom": 0.0, "contact_atoms": 29, "contact_atoms_over_3.6_angstrom_from_the_semiconductors": 29, "structure_from_the_learned_potential": {"lattice_angstrom": [[-5.035, 0.0, 0.0], [2.518, -8.722, 0.0], [-2.321, 2.421, 35.511]], "species": ["Zr", "Mo", "Mo", "Mo", "Zr", "Mo", "Zr", "Mo", "Mo", "Mo", "Zr", "H", "H", "H", "H", "H", "H", "H", "H", "C", "C", "C", "C", "C", "C", "C", "C", "C", "C", "C", "C", "C", "C", "C", "C", "C", "C", "C", "C", "C", "C", "C", "C", "C", "C", "C", "C", "C", "C", "C", "C", "C", "C", "C", "C", "C", "C", "C", "C", "C", "C", "C", "C", "C", "C", "C", "C", "C", "C", "C", "C", "C", "C", "C", "C", "C", "C", "C", "C", "C", "C", "C", "C", "C", "C", "C", "C", "C", "C", "C", "C", "C", "C", "C", "C", "C", "C", "C", "C", "C", "C", "C", "C", "C", "C", "C", "C", "C", "C", "C", "C", "C", "C", "C", "C", "C", "C", "C", "C", "C", "C", "C", "C", "C", "C", "C", "C", "C", "C", "C", "C", "C", "C", "C", "C", "C", "C", "C", "C", "C", "C", "C", "C", "C", "C", "C", "C", "C", "C", "C", "C", "C", "C", "C", "C", "C", "C", "C", "C", "C", "C", "C", "C", "C", "C", "C", "C", "C", "C", "C", "C", "C", "C", "C", "C", "C", "C", "C", "C", "H", "H", "H", "H", "H", "H", "H", "H", "Zr", "Mo", "Mo", "Mo", "Zr", "Mo", "Zr", "Mo", "Mo", "Mo", "Zr", "Mo", "Zr", "Mo", "Mo", "Mo", "Zr", "Mo"], "cartesian_positions_angstrom": [[-2.713, -0.919, -14.645], [1.058, -3.697, -14.38], [-1.464, -3.71, -14.36], [2.318, -8.06, -14.365], [-0.208, -6.486, -14.082], [-0.208, -1.698, -13.139], [-2.746, -5.668, -12.385], [-0.322, -4.133, -12.053], [-1.374, -8.392, -12.034], [0.968, -8.393, -12.036], [-2.737, -2.492, -11.824], [-1.262, -3.628, -9.565], [1.266, -7.991, -9.567], [-1.261, -7.987, -9.57], [-2.51, -1.379, -9.556], [-2.526, -5.799, -9.567], [0.002, -5.834, -9.562], [-3.782, -3.65, -9.554], [-0.007, -1.457, -9.552], [1.259, -7.997, -8.446], [-1.256, -3.631, -8.441], [-2.519, -5.81, -8.45], [0.002, -5.815, -8.452], [-1.26, -7.995, -8.45], [-2.516, -1.448, -8.435], [-0.0, -1.453, -8.449], [-3.778, -3.63, -8.431], [-2.519, -7.268, -7.971], [-1.257, -5.087, -7.97], [-2.516, -2.905, -7.963], [-3.78, -0.724, -7.965], [0.0, -7.269, -7.97], [-1.253, -0.725, -7.961], [1.258, -5.087, -7.966], [-0.0, -2.902, -7.959], [-1.257, -5.086, -6.421], [-2.519, -7.265, -6.419], [-2.517, -2.906, -6.416], [1.258, -5.086, -6.418], [-3.776, -0.723, -6.417], [-0.0, -2.91, -6.416], [-1.258, -0.729, -6.412], [0.0, -7.268, -6.418], [-2.515, 0.0, -5.902], [0.0, -4.363, -5.904], [-1.257, -2.183, -5.905], [-2.518, -4.361, -5.908], [-2.519, -8.719, -5.904], [-1.258, -6.539, -5.902], [1.258, -6.537, -5.908], [-3.778, -2.179, -5.902], [-0.0, -4.36, -4.364], [-0.001, -8.722, -4.36], [-1.258, -2.18, -4.366], [-2.518, -4.361, -4.363], [1.258, -6.541, -4.366], [-1.257, -6.542, -4.362], [2.52, -8.719, -4.362], [-3.774, -2.179, -4.362], [0.002, -1.451, -3.85], [1.259, -7.995, -3.851], [-0.001, -5.814, -3.85], [-2.516, -1.453, -3.846], [-1.258, -7.993, -3.85], [-2.515, -5.816, -3.852], [-3.778, -3.632, -3.85], [-1.258, -3.633, -3.847], [0.0, -1.454, -2.313], [1.259, -7.995, -2.313], [0.0, -5.814, -2.313], [-2.518, -1.454, -2.313], [-1.259, -7.995, -2.313], [-2.518, -5.814, -2.313], [-3.777, -3.634, -2.313], [-1.259, -3.634, -2.313], [-3.777, -0.727, -1.799], [-2.518, -7.268, -1.799], [1.259, -5.088, -1.799], [-1.259, -0.727, -1.799], [0.0, -7.268, -1.799], [-1.259, -5.088, -1.799], [-2.518, -2.907, -1.799], [0.0, -2.907, -1.799], [-3.777, -0.727, -0.257], [-2.518, -7.268, -0.257], [1.259, -5.088, -0.257], [-1.259, -0.727, -0.257], [0.0, -7.268, -0.257], [-1.259, -5.088, -0.257], [-2.518, -2.907, -0.257], [0.0, -2.907, -0.257], [-2.518, 0.0, 0.257], [-1.259, -6.541, 0.257], [-2.518, -4.361, 0.257], [0.0, 0.0, 0.257], [1.259, -6.541, 0.257], [0.0, -4.361, 0.257], [-1.259, -2.18, 0.257], [-3.777, -2.18, 0.257], [-2.518, 0.0, 1.799], [-1.259, -6.541, 1.799], [-2.518, -4.361, 1.799], [0.0, 0.0, 1.799], [1.259, -6.541, 1.799], [0.0, -4.361, 1.799], [-1.259, -2.18, 1.799], [-3.777, -2.18, 1.799], [1.259, -7.995, 2.313], [0.0, -5.814, 2.313], [-1.259, -3.634, 2.313], [-1.259, -7.995, 2.313], [-2.518, -5.814, 2.313], [-3.777, -3.634, 2.313], [0.0, -1.454, 2.313], [-2.518, -1.454, 2.313], [1.26, -7.992, 3.85], [0.004, -5.814, 3.851], [-1.26, -3.636, 3.851], [-1.257, -7.992, 3.85], [-2.517, -5.813, 3.854], [-3.773, -3.63, 3.85], [0.002, -1.453, 3.848], [-2.518, -1.454, 3.854], [-1.256, -5.09, 4.365], [1.261, -5.084, 4.365], [-2.518, -7.267, 4.365], [-1.256, -0.724, 4.361], [0.001, -2.907, 4.363], [-2.516, -2.909, 4.367], [0.004, -7.267, 4.367], [-3.777, -0.726, 4.367], [-1.258, -5.088, 5.904], [-0.0, -7.268, 5.9], [1.255, -5.086, 5.9], [-2.518, -7.271, 5.902], [-2.518, -2.904, 5.902], [-0.002, -2.908, 5.903], [-1.257, -0.726, 5.902], [-3.78, -0.726, 5.903], [-1.26, -2.179, 6.413], [-0.0, -4.362, 6.416], [-1.259, -6.544, 6.414], [-2.521, -4.36, 6.414], [-3.777, -2.18, 6.415], [-2.517, -8.721, 6.415], [-0.002, -8.721, 6.415], [1.258, -6.54, 6.414], [-1.259, -2.179, 7.951], [0.0, -4.359, 7.954], [-3.776, -2.18, 7.955], [-1.258, -6.539, 7.957], [-2.516, -4.364, 7.957], [-2.518, 0.001, 7.956], [2.518, -8.719, 7.954], [1.26, -6.542, 7.958], [-2.516, -1.452, 8.461], [-3.776, -3.634, 8.465], [-0.0, -1.454, 8.465], [-1.258, -3.632, 8.466], [0.002, -5.812, 8.468], [1.257, -7.995, 8.471], [-1.257, -7.993, 8.472], [-2.517, -5.817, 8.47], [-2.519, -1.454, 10.012], [-3.777, -3.634, 10.016], [-1.261, -3.633, 10.016], [-0.002, -1.457, 10.02], [1.256, -7.994, 10.024], [-1.257, -7.989, 10.025], [0.0, -5.811, 10.024], [-2.517, -5.813, 10.024], [-0.001, -2.911, 10.491], [-1.263, -0.729, 10.488], [-3.776, -0.725, 10.489], [-1.261, -5.084, 10.503], [1.261, -5.085, 10.498], [-2.519, -2.906, 10.497], [-2.519, -7.268, 10.504], [0.001, -7.265, 10.512], [0.001, -2.962, 11.61], [-2.518, -2.894, 11.599], [-1.277, -0.726, 11.61], [0.001, -7.25, 11.622], [-3.765, -0.716, 11.612], [-2.517, -7.27, 11.621], [1.268, -5.085, 11.619], [-1.264, -5.087, 11.624], [-0.002, -1.74, 13.855], [-2.549, -0.108, 14.082], [-1.165, -4.568, 14.067], [1.175, -4.568, 14.066], [-2.519, -7.288, 14.41], [-2.516, -2.537, 15.17], [0.003, -6.466, 16.108], [-1.256, -0.527, 16.401], [-3.773, -0.522, 16.396], [-2.512, -4.887, 16.39], [0.007, -3.31, 16.67], [-2.516, -7.26, 17.587], [-2.513, -2.501, 18.469], [-1.259, -5.267, 18.766], [1.26, -5.265, 18.768], [0.011, -0.906, 18.768], [0.005, -8.028, 19.068], [-0.005, -3.273, 19.95]]}, "structure_relaxed_in_r2scan": {"lattice_angstrom": [[-5.035, 0.0, 0.0], [2.518, -8.722, 0.0], [-2.294, 2.425, 36.254]], "species": ["Zr", "Mo", "Mo", "Mo", "Zr", "Mo", "Zr", "Mo", "Mo", "Mo", "Zr", "H", "H", "H", "H", "H", "H", "H", "H", "C", "C", "C", "C", "C", "C", "C", "C", "C", "C", "C", "C", "C", "C", "C", "C", "C", "C", "C", "C", "C", "C", "C", "C", "C", "C", "C", "C", "C", "C", "C", "C", "C", "C", "C", "C", "C", "C", "C", "C", "C", "C", "C", "C", "C", "C", "C", "C", "C", "C", "C", "C", "C", "C", "C", "C", "C", "C", "C", "C", "C", "C", "C", "C", "C", "C", "C", "C", "C", "C", "C", "C", "C", "C", "C", "C", "C", "C", "C", "C", "C", "C", "C", "C", "C", "C", "C", "C", "C", "C", "C", "C", "C", "C", "C", "C", "C", "C", "C", "C", "C", "C", "C", "C", "C", "C", "C", "C", "C", "C", "C", "C", "C", "C", "C", "C", "C", "C", "C", "C", "C", "C", "C", "C", "C", "C", "C", "C", "C", "C", "C", "C", "C", "C", "C", "C", "C", "C", "C", "C", "C", "C", "C", "C", "C", "C", "C", "C", "C", "C", "C", "C", "C", "C", "C", "C", "C", "C", "C", "C", "H", "H", "H", "H", "H", "H", "H", "H", "Zr", "Mo", "Mo", "Mo", "Zr", "Mo", "Zr", "Mo", "Mo", "Mo", "Zr", "Mo", "Zr", "Mo", "Mo", "Mo", "Zr", "Mo"], "cartesian_positions_angstrom": [[-2.718, -0.907, -15.009], [1.054, -3.686, -14.737], [-1.461, -3.693, -14.741], [2.324, -8.053, -14.737], [-0.195, -6.467, -14.423], [-0.204, -1.668, -13.508], [-2.705, -5.608, -12.715], [-0.181, -4.102, -12.404], [-1.368, -8.365, -12.392], [0.977, -8.366, -12.387], [-2.728, -2.431, -12.181], [-1.257, -3.634, -9.568], [1.263, -7.997, -9.569], [-1.258, -7.995, -9.568], [-2.516, -1.437, -9.566], [-2.517, -5.815, -9.565], [0.001, -5.817, -9.566], [-3.782, -3.641, -9.566], [-0.001, -1.451, -9.566], [1.259, -8.0, -8.459], [-1.258, -3.632, -8.455], [-2.516, -5.814, -8.458], [-0.001, -5.813, -8.46], [-1.258, -7.996, -8.457], [-2.518, -1.456, -8.454], [0.0, -1.452, -8.463], [-3.778, -3.632, -8.454], [-2.519, -7.269, -7.977], [-1.258, -5.086, -7.972], [-2.518, -2.908, -7.97], [-3.777, -0.728, -7.974], [0.002, -7.269, -7.977], [-1.258, -0.73, -7.971], [1.26, -5.088, -7.977], [-0.0, -2.904, -7.973], [-1.258, -5.091, -6.42], [-2.519, -7.269, -6.425], [-2.517, -2.908, -6.419], [1.257, -5.086, -6.426], [-3.777, -0.725, -6.424], [0.001, -2.907, -6.423], [-1.258, -0.727, -6.42], [-0.002, -7.269, -6.425], [-2.517, -0.0, -5.91], [-0.001, -4.36, -5.911], [-1.258, -2.182, -5.909], [-2.518, -4.363, -5.912], [-2.517, -8.72, -5.909], [-1.26, -6.545, -5.909], [1.257, -6.54, -5.916], [-3.776, -2.179, -5.912], [-0.0, -4.362, -4.368], [0.002, -8.725, -4.367], [-1.256, -2.181, -4.367], [-2.519, -4.361, -4.369], [1.258, -6.54, -4.372], [-1.26, -6.542, -4.365], [2.517, -8.72, -4.366], [-3.777, -2.182, -4.37], [0.002, -1.453, -3.854], [1.258, -7.992, -3.854], [0.0, -5.815, -3.854], [-2.517, -1.457, -3.854], [-1.256, -7.996, -3.855], [-2.519, -5.814, -3.855], [-3.777, -3.634, -3.854], [-1.26, -3.635, -3.854], [0.0, -1.454, -2.313], [1.259, -7.995, -2.313], [0.0, -5.814, -2.313], [-2.518, -1.454, -2.313], [-1.259, -7.995, -2.313], [-2.518, -5.814, -2.313], [-3.777, -3.634, -2.313], [-1.259, -3.634, -2.313], [-3.777, -0.727, -1.799], [-2.518, -7.268, -1.799], [1.259, -5.088, -1.799], [-1.259, -0.727, -1.799], [0.0, -7.268, -1.799], [-1.259, -5.088, -1.799], [-2.518, -2.907, -1.799], [0.0, -2.907, -1.799], [-3.777, -0.727, -0.257], [-2.518, -7.268, -0.257], [1.259, -5.088, -0.257], [-1.259, -0.727, -0.257], [0.0, -7.268, -0.257], [-1.259, -5.088, -0.257], [-2.518, -2.907, -0.257], [0.0, -2.907, -0.257], [-2.518, 0.0, 0.257], [-1.259, -6.541, 0.257], [-2.518, -4.361, 0.257], [0.0, 0.0, 0.257], [1.259, -6.541, 0.257], [0.0, -4.361, 0.257], [-1.259, -2.18, 0.257], [-3.777, -2.18, 0.257], [-2.518, 0.0, 1.799], [-1.259, -6.541, 1.799], [-2.518, -4.361, 1.799], [0.0, 0.0, 1.799], [1.259, -6.541, 1.799], [0.0, -4.361, 1.799], [-1.259, -2.18, 1.799], [-3.777, -2.18, 1.799], [1.259, -7.995, 2.313], [0.0, -5.814, 2.313], [-1.259, -3.634, 2.313], [-1.259, -7.995, 2.313], [-2.518, -5.814, 2.313], [-3.777, -3.634, 2.313], [0.0, -1.454, 2.313], [-2.518, -1.454, 2.313], [1.26, -7.993, 3.854], [0.003, -5.815, 3.854], [-1.257, -3.636, 3.854], [-1.257, -7.993, 3.855], [-2.517, -5.812, 3.855], [-3.776, -3.633, 3.854], [0.001, -1.455, 3.854], [-2.517, -1.454, 3.855], [-1.257, -5.089, 4.369], [1.26, -5.086, 4.37], [-2.516, -7.266, 4.367], [-1.258, -0.725, 4.366], [0.0, -2.908, 4.37], [-2.516, -2.908, 4.367], [0.001, -7.267, 4.371], [-3.776, -0.726, 4.367], [-1.259, -5.088, 5.911], [-0.001, -7.269, 5.913], [1.259, -5.088, 5.911], [-2.518, -7.267, 5.909], [-2.517, -2.907, 5.908], [0.001, -2.906, 5.912], [-1.259, -0.726, 5.908], [-3.777, -0.725, 5.908], [-1.259, -2.179, 6.421], [0.0, -4.361, 6.423], [-1.259, -6.542, 6.426], [-2.518, -4.36, 6.423], [-3.775, -2.178, 6.422], [-2.518, -8.721, 6.422], [-0.0, -8.723, 6.426], [1.258, -6.542, 6.425], [-1.256, -2.18, 7.964], [0.002, -4.357, 7.966], [-3.777, -2.179, 7.964], [-1.257, -6.542, 7.97], [-2.517, -4.363, 7.967], [-2.517, 0.001, 7.969], [2.518, -8.721, 7.965], [1.258, -6.541, 7.968], [-2.516, -1.454, 8.474], [-3.774, -3.632, 8.478], [0.001, -1.452, 8.478], [-1.259, -3.633, 8.477], [0.0, -5.81, 8.479], [1.26, -7.994, 8.48], [-1.26, -7.996, 8.481], [-2.517, -5.816, 8.479], [-2.52, -1.45, 10.026], [-3.777, -3.635, 10.028], [-1.261, -3.635, 10.028], [-0.002, -1.453, 10.029], [1.256, -7.991, 10.032], [-1.257, -7.99, 10.033], [0.0, -5.815, 10.032], [-2.517, -5.816, 10.031], [-0.001, -2.907, 10.508], [-1.26, -0.725, 10.509], [-3.778, -0.724, 10.509], [-1.258, -5.088, 10.515], [1.259, -5.088, 10.514], [-2.519, -2.904, 10.508], [-2.518, -7.269, 10.518], [0.0, -7.266, 10.526], [-0.001, -2.924, 11.621], [-2.519, -2.907, 11.611], [-1.263, -0.718, 11.623], [-0.0, -7.264, 11.634], [-3.776, -0.716, 11.624], [-2.518, -7.27, 11.625], [1.261, -5.088, 11.626], [-1.26, -5.088, 11.626], [-0.006, -1.8, 14.182], [-2.544, -0.136, 14.408], [-1.169, -4.602, 14.398], [1.176, -4.583, 14.387], [-2.54, -7.352, 14.723], [-2.52, -2.566, 15.509], [-0.008, -6.491, 16.426], [-1.261, -0.544, 16.746], [-3.777, -0.548, 16.741], [-2.525, -4.903, 16.735], [-0.001, -3.327, 17.009], [-2.514, -7.265, 17.951], [-2.508, -2.498, 18.823], [-1.247, -5.264, 19.127], [1.27, -5.266, 19.126], [0.011, -0.905, 19.129], [0.011, -8.033, 19.432], [0.019, -3.266, 20.306]]}}, {"contact_face": "(311)", "contact_strains_percent": [-2.1, -6.2], "area_angstrom2": 43.9, "formula": "C160H16Mo19Zr10", "electron_barrier_eV": 3.96, "hole_barrier_eV": 1.34, "interface_energy_J_per_m2": 1.64, "k_mesh": [6, 4, 1], "largest_force_eV_per_angstrom": 0.267, "relaxation_settled": true, "thickest_mixed_layer_angstrom": 0.0, "contact_atoms": 29, "contact_atoms_over_3.6_angstrom_from_the_semiconductors": 29, "structure_from_the_learned_potential": {"lattice_angstrom": [[-5.035, 0.0, 0.0], [2.518, -8.722, 0.0], [-0.009, 3.211, 35.459]], "species": ["Zr", "Mo", "Mo", "Mo", "Zr", "Mo", "Zr", "Mo", "Mo", "Mo", "Zr", "H", "H", "H", "H", "H", "H", "H", "H", "C", "C", "C", "C", "C", "C", "C", "C", "C", "C", "C", "C", "C", "C", "C", "C", "C", "C", "C", "C", "C", "C", "C", "C", "C", "C", "C", "C", "C", "C", "C", "C", "C", "C", "C", "C", "C", "C", "C", "C", "C", "C", "C", "C", "C", "C", "C", "C", "C", "C", "C", "C", "C", "C", "C", "C", "C", "C", "C", "C", "C", "C", "C", "C", "C", "C", "C", "C", "C", "C", "C", "C", "C", "C", "C", "C", "C", "C", "C", "C", "C", "C", "C", "C", "C", "C", "C", "C", "C", "C", "C", "C", "C", "C", "C", "C", "C", "C", "C", "C", "C", "C", "C", "C", "C", "C", "C", "C", "C", "C", "C", "C", "C", "C", "C", "C", "C", "C", "C", "C", "C", "C", "C", "C", "C", "C", "C", "C", "C", "C", "C", "C", "C", "C", "C", "C", "C", "C", "C", "C", "C", "C", "C", "C", "C", "C", "C", "C", "C", "C", "C", "C", "C", "C", "C", "C", "C", "C", "C", "C", "H", "H", "H", "H", "H", "H", "H", "H", "Zr", "Mo", "Mo", "Mo", "Zr", "Mo", "Zr", "Mo", "Mo", "Mo", "Zr", "Mo", "Zr", "Mo", "Mo", "Mo", "Zr", "Mo"], "cartesian_positions_angstrom": [[-3.804, -2.558, -16.663], [-2.548, -8.502, -16.395], [-0.036, -8.497, -16.388], [-1.29, -4.14, -16.383], [1.223, -5.721, -16.104], [-1.292, -1.784, -15.154], [-1.304, -6.552, -14.406], [1.168, -8.11, -14.053], [0.057, -3.828, -14.059], [-2.639, -3.822, -14.062], [-3.816, -0.994, -13.84], [1.259, -6.524, -11.623], [-1.251, -6.539, -11.626], [-2.51, -4.359, -11.621], [-0.005, -4.368, -11.62], [0.007, -8.715, -11.617], [2.512, -8.706, -11.612], [-3.768, -2.228, -11.613], [-1.254, -2.164, -11.611], [1.26, -6.54, -10.513], [-1.258, -6.54, -10.509], [-1.256, -2.177, -10.508], [-0.001, -4.359, -10.501], [-2.516, -4.356, -10.501], [-3.773, -2.179, -10.494], [0.004, -8.72, -10.493], [-5.033, 0.004, -10.49], [0.002, -5.814, -10.026], [-2.516, -5.812, -10.026], [-1.254, -7.992, -10.02], [-3.777, -3.634, -10.022], [1.26, -7.99, -10.02], [-2.513, -1.452, -10.019], [-1.257, -3.629, -10.021], [0.002, -1.451, -10.018], [-0.003, -5.812, -8.475], [-2.516, -5.813, -8.478], [-2.519, -1.451, -8.472], [1.257, -7.99, -8.474], [-1.256, -7.992, -8.472], [-3.776, -3.633, -8.474], [-1.258, -3.63, -8.473], [0.001, -1.451, -8.473], [-2.517, -7.266, -7.965], [-2.519, -2.906, -7.961], [1.26, -5.086, -7.963], [0.002, -2.904, -7.962], [0.001, -7.264, -7.962], [-1.261, -5.083, -7.963], [-1.258, -0.723, -7.966], [-3.777, -0.724, -7.962], [-2.516, -2.908, -6.42], [-2.517, -7.263, -6.422], [1.262, -5.089, -6.418], [0.002, -2.907, -6.419], [0.003, -7.262, -6.421], [-1.257, -0.726, -6.421], [-1.258, -5.086, -6.422], [-3.775, -0.727, -6.42], [-1.257, -6.539, -5.909], [1.26, -6.542, -5.907], [-1.258, -2.181, -5.909], [0.001, -4.36, -5.908], [-3.774, -2.182, -5.911], [-2.516, -8.716, -5.906], [-2.517, 0.006, -5.905], [-2.515, -4.36, -5.904], [2.515, -8.719, -4.366], [0.0, -4.357, -4.367], [-1.26, -6.54, -4.368], [-1.257, -2.18, -4.367], [-2.519, 0.002, -4.363], [-3.776, -2.178, -4.371], [1.258, -6.542, -4.367], [-2.519, -4.358, -4.363], [0.002, -1.452, -3.854], [1.258, -7.994, -3.852], [-0.002, -5.812, -3.855], [-2.518, -1.453, -3.853], [-1.262, -7.992, -3.855], [-2.519, -5.813, -3.856], [-3.777, -3.631, -3.856], [-1.259, -3.634, -3.855], [0.0, -1.454, -2.313], [1.259, -7.995, -2.313], [0.0, -5.814, -2.313], [-2.518, -1.454, -2.313], [-1.259, -7.995, -2.313], [-2.518, -5.814, -2.313], [-3.777, -3.634, -2.313], [-1.259, -3.634, -2.313], [-3.777, -0.727, -1.799], [-2.518, -7.268, -1.799], [1.259, -5.088, -1.799], [-1.259, -0.727, -1.799], [0.0, -7.268, -1.799], [-1.259, -5.088, -1.799], [-2.518, -2.907, -1.799], [0.0, -2.907, -1.799], [-3.777, -0.727, -0.257], [-2.518, -7.268, -0.257], [1.259, -5.088, -0.257], [-1.259, -0.727, -0.257], [0.0, -7.268, -0.257], [-1.259, -5.088, -0.257], [-2.518, -2.907, -0.257], [0.0, -2.907, -0.257], [-2.518, 0.0, 0.257], [-1.259, -6.541, 0.257], [-2.518, -4.361, 0.257], [0.0, 0.0, 0.257], [1.259, -6.541, 0.257], [0.0, -4.361, 0.257], [-1.259, -2.18, 0.257], [-3.777, -2.18, 0.257], [-2.518, 0.0, 1.799], [-1.259, -6.541, 1.799], [-2.518, -4.361, 1.799], [0.0, 0.0, 1.799], [1.259, -6.541, 1.799], [0.0, -4.361, 1.799], [-1.259, -2.18, 1.799], [-3.777, -2.18, 1.799], [1.259, -7.995, 2.313], [0.0, -5.814, 2.313], [-1.259, -3.634, 2.313], [-1.259, -7.995, 2.313], [-2.518, -5.814, 2.313], [-3.777, -3.634, 2.313], [0.0, -1.454, 2.313], [-2.518, -1.454, 2.313], [1.261, -7.996, 3.857], [0.0, -5.813, 3.851], [-1.259, -3.636, 3.856], [-1.263, -7.998, 3.855], [-2.52, -5.815, 3.856], [-3.781, -3.639, 3.857], [-0.002, -1.453, 3.856], [-2.52, -1.454, 3.854], [-0.003, -2.905, 4.371], [-3.777, -0.729, 4.368], [-0.002, -7.266, 4.365], [-1.263, -0.73, 4.366], [1.256, -5.094, 4.367], [-2.518, -7.268, 4.372], [-2.519, -2.905, 4.366], [-1.258, -5.092, 4.364], [-0.002, -2.91, 5.91], [-3.779, -0.728, 5.91], [-1.263, -0.728, 5.91], [-0.006, -7.273, 5.91], [1.254, -5.092, 5.906], [-2.518, -7.267, 5.913], [-2.522, -2.908, 5.91], [-1.259, -5.091, 5.907], [-1.26, -2.182, 6.421], [1.256, -6.547, 6.42], [-2.521, -0.003, 6.425], [-0.0, -4.362, 6.418], [-3.782, -2.181, 6.42], [-1.261, -6.544, 6.426], [-5.038, 0.0, 6.42], [-2.521, -4.364, 6.415], [-0.002, -4.363, 7.965], [1.258, -6.544, 7.972], [-1.26, -2.18, 7.977], [-3.779, -2.182, 7.973], [-2.522, -0.006, 7.976], [-1.263, -6.545, 7.976], [-5.037, 0.002, 7.976], [-2.521, -4.361, 7.966], [-1.261, -3.639, 8.434], [-2.52, -5.813, 8.448], [-0.003, -5.815, 8.44], [-2.52, -1.458, 8.456], [1.253, -7.998, 8.457], [-1.259, -7.998, 8.46], [-0.001, -1.452, 8.452], [-3.781, -3.637, 8.452], [-1.262, -3.587, 9.552], [1.259, -8.012, 9.566], [0.01, -5.823, 9.562], [-3.772, -3.642, 9.554], [-2.536, -5.824, 9.57], [-2.52, -1.456, 9.575], [-1.264, -7.997, 9.576], [0.002, -1.447, 9.572], [-1.29, -4.824, 11.781], [1.223, -6.456, 12.006], [-2.46, -1.999, 11.998], [-0.118, -1.998, 11.997], [-1.284, -7.998, 12.34], [-3.806, -4.028, 13.1], [-1.29, -0.097, 14.038], [-3.809, -1.674, 14.318], [-2.547, -6.04, 14.326], [-0.031, -6.039, 14.326], [-1.289, -3.254, 14.6], [-1.29, -8.033, 15.518], [-3.812, -4.064, 16.399], [-1.292, -5.664, 16.689], [-2.552, -1.303, 16.697], [-0.036, -1.303, 16.7], [1.226, -7.26, 16.998], [-1.299, -3.298, 17.877]]}, "structure_relaxed_in_r2scan": {"lattice_angstrom": [[-5.035, 0.0, 0.0], [2.518, -8.722, 0.0], [-0.041, 3.22, 36.319]], "species": ["Zr", "Mo", "Mo", "Mo", "Zr", "Mo", "Zr", "Mo", "Mo", "Mo", "Zr", "H", "H", "H", "H", "H", "H", "H", "H", "C", "C", "C", "C", "C", "C", "C", "C", "C", "C", "C", "C", "C", "C", "C", "C", "C", "C", "C", "C", "C", "C", "C", "C", "C", "C", "C", "C", "C", "C", "C", "C", "C", "C", "C", "C", "C", "C", "C", "C", "C", "C", "C", "C", "C", "C", "C", "C", "C", "C", "C", "C", "C", "C", "C", "C", "C", "C", "C", "C", "C", "C", "C", "C", "C", "C", "C", "C", "C", "C", "C", "C", "C", "C", "C", "C", "C", "C", "C", "C", "C", "C", "C", "C", "C", "C", "C", "C", "C", "C", "C", "C", "C", "C", "C", "C", "C", "C", "C", "C", "C", "C", "C", "C", "C", "C", "C", "C", "C", "C", "C", "C", "C", "C", "C", "C", "C", "C", "C", "C", "C", "C", "C", "C", "C", "C", "C", "C", "C", "C", "C", "C", "C", "C", "C", "C", "C", "C", "C", "C", "C", "C", "C", "C", "C", "C", "C", "C", "C", "C", "C", "C", "C", "C", "C", "C", "C", "C", "C", "C", "H", "H", "H", "H", "H", "H", "H", "H", "Zr", "Mo", "Mo", "Mo", "Zr", "Mo", "Zr", "Mo", "Mo", "Mo", "Zr", "Mo", "Zr", "Mo", "Mo", "Mo", "Zr", "Mo"], "cartesian_positions_angstrom": [[-3.795, -2.565, -17.092], [-2.536, -8.502, -16.827], [-0.016, -8.504, -16.82], [-1.283, -4.141, -16.821], [1.235, -5.728, -16.507], [-1.278, -1.807, -15.59], [-1.296, -6.59, -14.799], [1.209, -8.097, -14.486], [0.072, -3.834, -14.479], [-2.619, -3.822, -14.468], [-3.798, -1.04, -14.26], [1.259, -6.54, -11.625], [-1.26, -6.545, -11.619], [-2.517, -4.358, -11.623], [-0.001, -4.357, -11.622], [0.004, -8.714, -11.627], [2.516, -8.716, -11.625], [-3.776, -2.197, -11.619], [-1.26, -2.18, -11.618], [1.258, -6.541, -10.518], [-1.26, -6.541, -10.512], [-1.26, -2.178, -10.515], [-0.002, -4.362, -10.512], [-2.518, -4.36, -10.513], [-3.776, -2.178, -10.507], [0.0, -8.72, -10.514], [-5.035, 0.0, -10.512], [-0.001, -5.816, -10.026], [-2.519, -5.814, -10.028], [-1.259, -7.995, -10.028], [-3.778, -3.634, -10.032], [1.259, -7.994, -10.03], [-2.517, -1.45, -10.027], [-1.26, -3.631, -10.028], [-0.001, -1.452, -10.029], [-0.002, -5.812, -8.475], [-2.519, -5.814, -8.477], [-2.518, -1.452, -8.478], [1.26, -7.996, -8.478], [-1.259, -7.991, -8.477], [-3.778, -3.634, -8.48], [-1.26, -3.635, -8.478], [0.001, -1.453, -8.48], [-2.519, -7.267, -7.966], [-2.52, -2.906, -7.969], [1.258, -5.086, -7.966], [-0.001, -2.906, -7.968], [0.002, -7.267, -7.966], [-1.261, -5.088, -7.963], [-1.258, -0.727, -7.966], [-3.777, -0.725, -7.969], [-2.52, -2.907, -6.425], [-2.52, -7.268, -6.423], [1.257, -5.085, -6.422], [-0.004, -2.906, -6.424], [-0.0, -7.268, -6.422], [-1.262, -0.725, -6.423], [-1.261, -5.089, -6.42], [-3.777, -0.723, -6.426], [-1.26, -6.543, -5.909], [1.258, -6.539, -5.91], [-1.262, -2.179, -5.908], [-0.003, -4.359, -5.91], [-3.779, -2.177, -5.914], [-2.52, -8.722, -5.91], [-2.519, 0.001, -5.908], [-2.519, -4.36, -5.909], [2.517, -8.721, -4.368], [0.002, -4.361, -4.368], [-1.26, -6.542, -4.367], [-1.258, -2.182, -4.365], [-2.517, 0.004, -4.366], [-3.774, -2.18, -4.371], [1.256, -6.54, -4.368], [-2.518, -4.363, -4.366], [0.002, -1.453, -3.856], [1.26, -7.994, -3.854], [-0.002, -5.814, -3.854], [-2.517, -1.451, -3.856], [-1.26, -7.995, -3.854], [-2.519, -5.817, -3.854], [-3.776, -3.633, -3.856], [-1.258, -3.637, -3.855], [0.0, -1.454, -2.313], [1.259, -7.995, -2.313], [0.0, -5.814, -2.313], [-2.518, -1.454, -2.313], [-1.259, -7.995, -2.313], [-2.518, -5.814, -2.313], [-3.777, -3.634, -2.313], [-1.259, -3.634, -2.313], [-3.777, -0.727, -1.799], [-2.518, -7.268, -1.799], [1.259, -5.088, -1.799], [-1.259, -0.727, -1.799], [0.0, -7.268, -1.799], [-1.259, -5.088, -1.799], [-2.518, -2.907, -1.799], [0.0, -2.907, -1.799], [-3.777, -0.727, -0.257], [-2.518, -7.268, -0.257], [1.259, -5.088, -0.257], [-1.259, -0.727, -0.257], [0.0, -7.268, -0.257], [-1.259, -5.088, -0.257], [-2.518, -2.907, -0.257], [0.0, -2.907, -0.257], [-2.518, 0.0, 0.257], [-1.259, -6.541, 0.257], [-2.518, -4.361, 0.257], [0.0, 0.0, 0.257], [1.259, -6.541, 0.257], [0.0, -4.361, 0.257], [-1.259, -2.18, 0.257], [-3.777, -2.18, 0.257], [-2.518, 0.0, 1.799], [-1.259, -6.541, 1.799], [-2.518, -4.361, 1.799], [0.0, 0.0, 1.799], [1.259, -6.541, 1.799], [0.0, -4.361, 1.799], [-1.259, -2.18, 1.799], [-3.777, -2.18, 1.799], [1.259, -7.995, 2.313], [0.0, -5.814, 2.313], [-1.259, -3.634, 2.313], [-1.259, -7.995, 2.313], [-2.518, -5.814, 2.313], [-3.777, -3.634, 2.313], [0.0, -1.454, 2.313], [-2.518, -1.454, 2.313], [1.259, -7.996, 3.856], [0.001, -5.813, 3.856], [-1.259, -3.634, 3.855], [-1.258, -7.994, 3.857], [-2.518, -5.813, 3.856], [-3.778, -3.634, 3.854], [-0.001, -1.454, 3.856], [-2.517, -1.456, 3.855], [-0.001, -2.908, 4.368], [-3.776, -0.728, 4.366], [0.002, -7.267, 4.369], [-1.26, -0.728, 4.369], [1.259, -5.086, 4.369], [-2.518, -7.267, 4.369], [-2.518, -2.91, 4.366], [-1.258, -5.087, 4.37], [-0.0, -2.906, 5.91], [-3.776, -0.732, 5.91], [-1.258, -0.729, 5.912], [-0.001, -7.27, 5.913], [1.26, -5.086, 5.912], [-2.516, -7.271, 5.914], [-2.516, -2.905, 5.908], [-1.259, -5.082, 5.913], [-1.258, -2.181, 6.424], [1.259, -6.541, 6.42], [-2.518, -0.003, 6.422], [0.002, -4.359, 6.423], [-3.776, -2.184, 6.425], [-1.259, -6.538, 6.42], [-5.033, -0.004, 6.423], [-2.518, -4.356, 6.423], [0.003, -4.365, 7.973], [1.261, -6.547, 7.973], [-1.257, -2.179, 7.976], [-3.775, -2.18, 7.976], [-2.518, 0.004, 7.975], [-1.259, -6.54, 7.972], [-5.032, 0.006, 7.976], [-2.517, -4.363, 7.973], [-1.257, -3.637, 8.45], [-2.518, -5.816, 8.456], [0.002, -5.819, 8.455], [-2.517, -1.451, 8.458], [1.26, -7.997, 8.469], [-1.257, -7.991, 8.466], [0.001, -1.45, 8.456], [-3.776, -3.635, 8.457], [-1.258, -3.62, 9.564], [1.26, -8.0, 9.576], [0.003, -5.824, 9.569], [-3.777, -3.633, 9.56], [-2.52, -5.822, 9.57], [-2.518, -1.45, 9.57], [-1.257, -7.99, 9.574], [0.003, -1.452, 9.568], [-1.295, -4.741, 12.162], [1.239, -6.409, 12.395], [-2.466, -1.958, 12.366], [-0.123, -1.95, 12.37], [-1.283, -7.916, 12.701], [-3.812, -3.975, 13.49], [-1.291, -0.056, 14.403], [-3.806, -1.643, 14.716], [-2.556, -5.998, 14.722], [-0.037, -6.004, 14.725], [-1.294, -3.218, 14.989], [-1.301, -8.004, 15.932], [-3.822, -4.05, 16.802], [-1.305, -5.642, 17.107], [-2.565, -1.283, 17.108], [-0.048, -1.282, 17.107], [1.21, -7.236, 17.412], [-1.312, -3.282, 18.284]]}}, {"contact_face": "(111)", "contact_strains_percent": [-6.2, -6.2], "area_angstrom2": 22.0, "formula": "C80H8Mo13Zr8", "electron_barrier_eV": 3.71, "hole_barrier_eV": 1.59, "interface_energy_J_per_m2": 1.13, "k_mesh": [6, 6, 1], "largest_force_eV_per_angstrom": 0.283, "relaxation_settled": true, "thickest_mixed_layer_angstrom": 0.0, "contact_atoms": 21, "contact_atoms_over_3.6_angstrom_from_the_semiconductors": 21, "structure_from_the_learned_potential": {"lattice_angstrom": [[5.035, 0.0, 0.0], [-2.518, 4.361, 0.0], [1.213, 0.688, 40.67]], "species": ["Mo", "Mo", "Mo", "Zr", "Mo", "Zr", "H", "H", "H", "H", "C", "C", "C", "C", "C", "C", "C", "C", "C", "C", "C", "C", "C", "C", "C", "C", "C", "C", "C", "C", "C", "C", "C", "C", "C", "C", "C", "C", "C", "C", "C", "C", "C", "C", "C", "C", "C", "C", "C", "C", "C", "C", "C", "C", "C", "C", "C", "C", "C", "C", "C", "C", "C", "C", "C", "C", "C", "C", "C", "C", "C", "C", "C", "C", "C", "C", "C", "C", "C", "C", "C", "C", "C", "C", "C", "C", "C", "C", "C", "C", "H", "H", "H", "H", "Zr", "Mo", "Zr", "Mo", "Mo", "Mo", "Zr", "Mo", "Zr", "Mo", "Mo", "Mo", "Zr", "Mo", "Zr"], "cartesian_positions_angstrom": [[1.293, 3.654, -16.718], [-1.224, 3.655, -16.717], [0.035, 1.474, -16.715], [2.555, 1.47, -15.031], [5.064, 0.011, -14.363], [0.04, 2.926, -13.942], [0.003, -0.014, -11.619], [3.752, 2.162, -11.611], [2.52, 0.038, -11.611], [1.291, 2.16, -11.61], [0.002, -0.001, -10.502], [3.776, 2.177, -10.495], [0.002, 4.36, -10.495], [1.262, 2.181, -10.495], [3.781, 0.725, -10.014], [2.522, 2.91, -10.013], [0.003, 2.908, -10.015], [1.263, 0.728, -10.018], [3.779, 0.728, -8.47], [2.521, 2.909, -8.467], [1.262, 0.728, -8.473], [0.003, 2.91, -8.472], [2.521, 1.456, -7.963], [-1.257, 3.634, -7.96], [1.262, 3.635, -7.959], [-0.001, 1.455, -7.957], [2.518, 1.454, -6.418], [-1.256, 3.634, -6.419], [1.258, 3.636, -6.417], [-0.001, 1.457, -6.416], [3.779, 2.181, -5.904], [2.519, 4.362, -5.903], [2.519, 0.0, -5.901], [1.259, 2.183, -5.905], [2.52, 4.361, -4.363], [3.777, 2.18, -4.364], [0.002, 4.361, -4.364], [1.261, 2.185, -4.363], [1.262, 0.729, -3.853], [0.001, 2.909, -3.848], [3.778, 0.724, -3.848], [2.52, 2.91, -3.849], [1.259, 0.727, -2.313], [0.0, 2.907, -2.313], [3.777, 0.727, -2.313], [2.518, 2.907, -2.313], [2.518, 1.454, -1.799], [1.259, 3.634, -1.799], [0.0, 1.454, -1.799], [-1.259, 3.634, -1.799], [2.518, 1.454, -0.257], [1.259, 3.634, -0.257], [0.0, 1.454, -0.257], [-1.259, 3.634, -0.257], [-1.259, 2.18, 0.257], [-2.518, 4.361, 0.257], [1.259, 2.18, 0.257], [0.0, 4.361, 0.257], [-1.259, 2.18, 1.799], [-2.518, 4.361, 1.799], [1.259, 2.18, 1.799], [0.0, 4.361, 1.799], [0.0, 2.907, 2.313], [1.259, 0.727, 2.313], [2.518, 2.907, 2.313], [3.777, 0.727, 2.313], [0.001, 2.906, 3.844], [1.26, 0.726, 3.851], [2.519, 2.904, 3.85], [3.777, 0.728, 3.855], [1.26, 3.635, 4.365], [-1.258, 3.634, 4.362], [0.001, 1.452, 4.36], [2.519, 1.452, 4.362], [1.258, 3.628, 5.904], [-1.259, 3.631, 5.9], [2.516, 1.451, 5.908], [0.001, 1.452, 5.903], [2.517, 4.358, 6.416], [1.258, 2.177, 6.417], [-0.001, 4.356, 6.42], [3.777, 2.178, 6.42], [-2.519, 4.36, 7.963], [2.516, -0.001, 7.964], [1.255, 2.181, 7.964], [3.776, 2.181, 7.966], [0.0, 2.907, 8.444], [2.513, 2.906, 8.44], [3.774, 0.724, 8.441], [1.257, 0.727, 8.448], [0.037, 2.909, 9.558], [2.486, 2.922, 9.554], [3.779, 0.684, 9.556], [1.254, 0.73, 9.564], [-1.262, 2.178, 11.874], [1.252, 0.721, 12.323], [1.254, 3.63, 12.974], [2.509, 1.445, 14.657], [-0.008, 1.446, 14.66], [-1.268, 3.626, 14.662], [1.249, 3.626, 16.395], [3.767, 2.17, 16.983], [1.248, 0.718, 17.568], [-0.011, 2.896, 19.304], [2.507, 2.897, 19.306], [3.766, 0.716, 19.306], [1.248, 0.715, 21.039], [1.248, 3.62, 21.625], [3.765, 2.166, 22.214]]}, "structure_relaxed_in_r2scan": {"lattice_angstrom": [[5.035, 0.0, 0.0], [-2.518, 4.361, 0.0], [1.206, 0.71, 40.921]], "species": ["Mo", "Mo", "Mo", "Zr", "Mo", "Zr", "H", "H", "H", "H", "C", "C", "C", "C", "C", "C", "C", "C", "C", "C", "C", "C", "C", "C", "C", "C", "C", "C", "C", "C", "C", "C", "C", "C", "C", "C", "C", "C", "C", "C", "C", "C", "C", "C", "C", "C", "C", "C", "C", "C", "C", "C", "C", "C", "C", "C", "C", "C", "C", "C", "C", "C", "C", "C", "C", "C", "C", "C", "C", "C", "C", "C", "C", "C", "C", "C", "C", "C", "C", "C", "C", "C", "C", "C", "C", "C", "C", "C", "C", "C", "H", "H", "H", "H", "Zr", "Mo", "Zr", "Mo", "Mo", "Mo", "Zr", "Mo", "Zr", "Mo", "Mo", "Mo", "Zr", "Mo", "Zr"], "cartesian_positions_angstrom": [[1.29, 3.66, -16.835], [-1.223, 3.66, -16.838], [0.034, 1.484, -16.836], [2.543, 1.486, -15.171], [5.068, 0.028, -14.486], [0.051, 2.923, -14.032], [0.001, 0.011, -11.618], [3.762, 2.173, -11.62], [2.522, 0.017, -11.618], [1.276, 2.177, -11.617], [0.0, 0.002, -10.508], [3.777, 2.182, -10.512], [0.002, 4.364, -10.509], [1.26, 2.182, -10.508], [3.778, 0.729, -10.024], [2.518, 2.909, -10.026], [-0.0, 2.909, -10.031], [1.259, 0.728, -10.023], [3.777, 0.727, -8.475], [2.517, 2.908, -8.478], [1.257, 0.729, -8.475], [0.001, 2.906, -8.479], [2.518, 1.455, -7.961], [-1.258, 3.633, -7.968], [1.259, 3.634, -7.962], [-0.002, 1.454, -7.962], [2.519, 1.454, -6.42], [-1.258, 3.632, -6.426], [1.259, 3.631, -6.42], [0.0, 1.455, -6.42], [3.777, 2.181, -5.905], [2.519, 4.359, -5.912], [2.517, -0.001, -5.909], [1.26, 2.179, -5.903], [2.516, 4.36, -4.372], [3.777, 2.179, -4.365], [0.002, 4.359, -4.367], [1.26, 2.18, -4.362], [1.257, 0.723, -3.854], [-0.001, 2.906, -3.851], [3.778, 0.726, -3.851], [2.52, 2.909, -3.854], [1.259, 0.727, -2.313], [0.0, 2.907, -2.313], [3.777, 0.727, -2.313], [2.518, 2.907, -2.313], [2.518, 1.454, -1.799], [1.259, 3.634, -1.799], [0.0, 1.454, -1.799], [-1.259, 3.634, -1.799], [2.518, 1.454, -0.257], [1.259, 3.634, -0.257], [0.0, 1.454, -0.257], [-1.259, 3.634, -0.257], [-1.259, 2.18, 0.257], [-2.518, 4.361, 0.257], [1.259, 2.18, 0.257], [0.0, 4.361, 0.257], [-1.259, 2.18, 1.799], [-2.518, 4.361, 1.799], [1.259, 2.18, 1.799], [0.0, 4.361, 1.799], [0.0, 2.907, 2.313], [1.259, 0.727, 2.313], [2.518, 2.907, 2.313], [3.777, 0.727, 2.313], [0.004, 2.908, 3.851], [1.264, 0.724, 3.852], [2.521, 2.904, 3.853], [3.777, 0.724, 3.854], [1.263, 3.631, 4.366], [-1.256, 3.632, 4.367], [0.004, 1.452, 4.36], [2.52, 1.452, 4.369], [1.264, 3.636, 5.908], [-1.256, 3.636, 5.908], [2.522, 1.453, 5.912], [0.003, 1.452, 5.903], [2.522, 4.363, 6.427], [1.261, 2.181, 6.416], [0.003, 4.359, 6.422], [3.782, 2.182, 6.418], [-2.517, 4.366, 7.975], [2.516, 0.005, 7.97], [1.257, 2.185, 7.966], [3.778, 2.186, 7.968], [0.001, 2.913, 8.453], [2.517, 2.91, 8.451], [3.775, 0.732, 8.451], [1.259, 0.733, 8.457], [0.022, 2.927, 9.562], [2.495, 2.921, 9.561], [3.779, 0.711, 9.561], [1.259, 0.732, 9.569], [-1.284, 2.197, 11.912], [1.253, 0.733, 12.359], [1.26, 3.635, 13.047], [2.513, 1.462, 14.708], [-0.009, 1.461, 14.711], [-1.266, 3.637, 14.708], [1.248, 3.642, 16.46], [3.772, 2.185, 17.058], [1.254, 0.731, 17.64], [-0.013, 2.916, 19.394], [2.504, 2.916, 19.394], [3.763, 0.736, 19.395], [1.238, 0.74, 21.149], [1.237, 3.647, 21.733], [3.761, 2.19, 22.332]]}}, {"contact_face": "(111)", "contact_strains_percent": [-6.2, -6.2], "area_angstrom2": 22.0, "formula": "C80H8Mo13Zr8", "electron_barrier_eV": 3.68, "hole_barrier_eV": 1.61, "interface_energy_J_per_m2": 1.13, "k_mesh": [6, 6, 1], "largest_force_eV_per_angstrom": 0.204, "relaxation_settled": true, "thickest_mixed_layer_angstrom": 0.0, "contact_atoms": 21, "contact_atoms_over_3.6_angstrom_from_the_semiconductors": 21, "structure_from_the_learned_potential": {"lattice_angstrom": [[5.035, 0.0, 0.0], [-2.518, 4.361, 0.0], [-0.055, -1.481, 40.611]], "species": ["Mo", "Mo", "Mo", "Zr", "Mo", "Zr", "H", "H", "H", "H", "C", "C", "C", "C", "C", "C", "C", "C", "C", "C", "C", "C", "C", "C", "C", "C", "C", "C", "C", "C", "C", "C", "C", "C", "C", "C", "C", "C", "C", "C", "C", "C", "C", "C", "C", "C", "C", "C", "C", "C", "C", "C", "C", "C", "C", "C", "C", "C", "C", "C", "C", "C", "C", "C", "C", "C", "C", "C", "C", "C", "C", "C", "C", "C", "C", "C", "C", "C", "C", "C", "C", "C", "C", "C", "C", "C", "C", "C", "C", "C", "H", "H", "H", "H", "Zr", "Mo", "Zr", "Mo", "Mo", "Mo", "Zr", "Mo", "Zr", "Mo", "Mo", "Mo", "Zr", "Mo", "Zr"], "cartesian_positions_angstrom": [[0.019, 2.925, -16.682], [1.278, 0.746, -16.68], [3.796, 0.745, -16.679], [2.538, 2.923, -14.995], [2.527, 0.016, -14.328], [0.018, 1.47, -13.902], [-0.001, 4.362, -11.632], [1.286, 2.2, -11.612], [3.744, 2.194, -11.616], [2.514, 4.331, -11.617], [-0.006, 4.36, -10.515], [1.254, 2.179, -10.498], [3.772, 2.18, -10.502], [2.515, 4.362, -10.503], [-0.005, 2.908, -10.024], [3.771, 0.725, -10.027], [1.256, 0.724, -10.02], [2.514, 2.908, -10.022], [3.774, 0.725, -8.477], [1.259, 0.727, -8.47], [-0.001, 2.906, -8.475], [2.516, 2.904, -8.475], [-1.26, 3.632, -7.963], [-0.003, 1.452, -7.965], [1.258, 3.632, -7.966], [2.518, 1.452, -7.961], [2.524, 1.454, -6.421], [0.004, 1.455, -6.424], [-1.254, 3.633, -6.421], [1.264, 3.636, -6.426], [1.263, 2.183, -5.911], [0.006, 4.36, -5.909], [3.782, 2.181, -5.902], [0.005, 0.002, -5.91], [2.52, 0.002, -4.368], [-1.255, 2.18, -4.361], [1.263, 2.178, -4.371], [5.04, -0.0, -4.368], [1.263, 0.728, -3.851], [0.007, 2.909, -3.854], [3.781, 0.724, -3.851], [2.518, 2.906, -3.851], [1.259, 0.727, -2.313], [0.0, 2.907, -2.313], [3.777, 0.727, -2.313], [2.518, 2.907, -2.313], [2.518, 1.454, -1.799], [1.259, 3.634, -1.799], [0.0, 1.454, -1.799], [-1.259, 3.634, -1.799], [2.518, 1.454, -0.257], [1.259, 3.634, -0.257], [0.0, 1.454, -0.257], [-1.259, 3.634, -0.257], [-1.259, 2.18, 0.257], [-2.518, 4.361, 0.257], [1.259, 2.18, 0.257], [0.0, 4.361, 0.257], [-1.259, 2.18, 1.799], [-2.518, 4.361, 1.799], [1.259, 2.18, 1.799], [0.0, 4.361, 1.799], [0.0, 2.907, 2.313], [1.259, 0.727, 2.313], [2.518, 2.907, 2.313], [3.777, 0.727, 2.313], [-0.003, 2.906, 3.852], [1.258, 0.724, 3.852], [2.518, 2.905, 3.852], [3.775, 0.727, 3.852], [1.257, 3.633, 4.358], [-0.001, 1.452, 4.363], [-1.26, 3.632, 4.367], [2.516, 1.452, 4.365], [2.517, 1.452, 5.907], [-1.26, 3.634, 5.908], [0.003, 1.454, 5.904], [1.257, 3.634, 5.9], [-0.0, 4.359, 6.417], [2.515, 4.361, 6.414], [1.26, 2.182, 6.417], [-1.258, 2.179, 6.414], [2.519, 4.362, 7.96], [-1.256, 2.18, 7.963], [-0.001, 4.36, 7.966], [1.256, 2.181, 7.966], [3.777, 0.726, 8.437], [1.258, 0.728, 8.442], [2.518, 2.907, 8.434], [-0.001, 2.908, 8.449], [3.806, 0.71, 9.551], [2.52, 2.931, 9.548], [1.235, 0.71, 9.556], [-0.003, 2.906, 9.565], [2.5, 1.454, 11.848], [-0.023, 2.908, 12.297], [5.017, -0.002, 12.949], [-0.021, 4.358, 14.633], [1.237, 2.178, 14.635], [3.756, 2.178, 14.636], [5.012, -0.003, 16.37], [2.494, 1.45, 16.959], [-0.026, 2.904, 17.543], [2.489, 2.903, 19.28], [1.231, 0.722, 19.281], [3.749, 0.723, 19.282], [-0.03, 2.902, 21.016], [5.004, -0.006, 21.6], [2.484, 1.448, 22.191]]}, "structure_relaxed_in_r2scan": {"lattice_angstrom": [[5.035, 0.0, 0.0], [-2.518, 4.361, 0.0], [-0.042, -1.477, 40.827]], "species": ["Mo", "Mo", "Mo", "Zr", "Mo", "Zr", "H", "H", "H", "H", "C", "C", "C", "C", "C", "C", "C", "C", "C", "C", "C", "C", "C", "C", "C", "C", "C", "C", "C", "C", "C", "C", "C", "C", "C", "C", "C", "C", "C", "C", "C", "C", "C", "C", "C", "C", "C", "C", "C", "C", "C", "C", "C", "C", "C", "C", "C", "C", "C", "C", "C", "C", "C", "C", "C", "C", "C", "C", "C", "C", "C", "C", "C", "C", "C", "C", "C", "C", "C", "C", "C", "C", "C", "C", "C", "C", "C", "C", "C", "C", "H", "H", "H", "H", "Zr", "Mo", "Zr", "Mo", "Mo", "Mo", "Zr", "Mo", "Zr", "Mo", "Mo", "Mo", "Zr", "Mo", "Zr"], "cartesian_positions_angstrom": [[0.023, 2.916, -16.804], [1.28, 0.739, -16.808], [3.802, 0.74, -16.804], [2.549, 2.914, -15.141], [2.539, 0.011, -14.453], [0.008, 1.474, -14.007], [0.001, 4.361, -11.625], [1.28, 2.192, -11.618], [3.76, 2.191, -11.616], [2.518, 4.337, -11.616], [-0.002, 4.36, -10.515], [1.257, 2.178, -10.508], [3.777, 2.178, -10.506], [2.517, 4.362, -10.506], [-0.0, 2.909, -10.024], [3.773, 0.724, -10.022], [1.26, 0.725, -10.022], [2.516, 2.906, -10.026], [3.778, 0.729, -8.473], [1.26, 0.727, -8.474], [-0.0, 2.905, -8.476], [2.52, 2.906, -8.475], [-1.257, 3.635, -7.96], [0.002, 1.453, -7.962], [1.259, 3.634, -7.966], [2.518, 1.452, -7.962], [2.52, 1.452, -6.421], [-0.001, 1.452, -6.422], [-1.258, 3.633, -6.418], [1.259, 3.634, -6.424], [1.259, 2.18, -5.911], [0.001, 4.36, -5.907], [3.777, 2.18, -5.906], [-0.0, -0.001, -5.908], [2.519, -0.001, -4.366], [-1.258, 2.18, -4.365], [1.259, 2.181, -4.37], [5.035, 0.0, -4.367], [1.26, 0.728, -3.853], [0.001, 2.906, -3.852], [3.777, 0.727, -3.852], [2.518, 2.907, -3.852], [1.259, 0.727, -2.313], [0.0, 2.907, -2.313], [3.777, 0.727, -2.313], [2.518, 2.907, -2.313], [2.518, 1.454, -1.799], [1.259, 3.634, -1.799], [0.0, 1.454, -1.799], [-1.259, 3.634, -1.799], [2.518, 1.454, -0.257], [1.259, 3.634, -0.257], [0.0, 1.454, -0.257], [-1.259, 3.634, -0.257], [-1.259, 2.18, 0.257], [-2.518, 4.361, 0.257], [1.259, 2.18, 0.257], [0.0, 4.361, 0.257], [-1.259, 2.18, 1.799], [-2.518, 4.361, 1.799], [1.259, 2.18, 1.799], [0.0, 4.361, 1.799], [0.0, 2.907, 2.313], [1.259, 0.727, 2.313], [2.518, 2.907, 2.313], [3.777, 0.727, 2.313], [-0.001, 2.907, 3.853], [1.258, 0.726, 3.851], [2.517, 2.907, 3.851], [3.776, 0.726, 3.852], [1.258, 3.633, 4.366], [-0.0, 1.453, 4.365], [-1.26, 3.634, 4.366], [2.517, 1.453, 4.366], [2.515, 1.452, 5.906], [-1.259, 3.632, 5.906], [-0.002, 1.453, 5.905], [1.256, 3.632, 5.907], [-0.001, 4.361, 6.419], [2.517, 4.36, 6.418], [1.258, 2.178, 6.42], [-1.262, 2.178, 6.418], [2.518, 4.36, 7.966], [-1.259, 2.182, 7.966], [-0.0, 4.359, 7.967], [1.258, 2.181, 7.969], [3.776, 0.728, 8.449], [1.259, 0.727, 8.451], [2.518, 2.906, 8.452], [-0.0, 2.906, 8.454], [3.798, 0.714, 9.558], [2.517, 2.93, 9.561], [1.238, 0.715, 9.56], [0.0, 2.905, 9.564], [2.508, 1.441, 11.866], [-0.026, 2.903, 12.309], [5.001, 0.001, 12.997], [-0.026, 4.359, 14.656], [1.235, 2.175, 14.66], [3.748, 2.174, 14.656], [5.012, -0.007, 16.407], [2.488, 1.45, 17.003], [-0.03, 2.903, 17.585], [2.495, 2.899, 19.338], [1.236, 0.718, 19.338], [3.754, 0.718, 19.338], [-0.015, 2.894, 21.09], [5.02, -0.013, 21.674], [2.496, 1.444, 22.269]]}}], "notes_on_the_results": {"notes": ["the search could add or remove atoms at the chemical potentials given, as if from a reservoir, and the interface energy includes what that gained; had the two crystals been their only source, with pure elements left over, the same cells would give 1.45 J/m², or less if those elements reacted in turn"]}, "run_times": ["structure search with the learned potential PET-MAD, 4 runs (109 to 205 atoms): 913 to 1,573 s each on 16 vCPUs (AMD EPYC).", "r²SCAN relaxation in our DFT code, 4 runs (109 to 205 atoms): 103 to 1,282 s each on 16 vCPUs (AMD EPYC, Intel Xeon).", "r²SCAN single point in our DFT code, 4 runs (109 to 205 atoms): 312 to 749 s each on 16 vCPUs (AMD EPYC, Intel Xeon)."]}